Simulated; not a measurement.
{"material": "amorphous Nb₀.₇Si₀.₃O₂.₃₅ on Ge₇Sn", "family": "amorphous insulators on silicon, germanium and other cubic channels", "design": {"channel": "Ge7Sn", "host": "Nb", "guest": "Si", "share": 0.3, "nitrogen": 0}, "what": "one cell of amorphous Nb₀.₇Si₀.₃O₂.₃₅", "formula": "Nb22O73Si9", "method": "Quenched from the melt with the learned potential PET-MAD, which also gave the vibrations, and relaxed with its cell in r²SCAN (our DFT code). The gap with vibrations is from one snapshot, so its difference from the gap at rest is noisy. A gap is at Γ. It passes over one filled level for every 20 anions, and up to as many empty ones that are spread over fewer than ten atoms. Our DFT code is version 0.2.0, and VASP is version 6.6.1, in our patched build r10. PET-MAD gives forces in two ways, as the gradient of its energy and by a quicker direct prediction, which needn't agree with it. This cell was quenched with the gradient, and the glasses in the method's own check against measurements with the direct forces. The optical permittivity is from r²SCAN in VASP.", "check_against_measurements": {"summary": "This method failed its check, against internal photoemission from one group on 12 channels and photoemission from seven groups on silicon. Between channels, a change in the insulator's conduction edge over the channel's valence edge was 0.68 eV off (root mean square), where 0.5 was allowed and predicting no change gives 0.70. A change of insulator was 0.69 eV off for electrons, against 0.64, and 0.87 for holes, against 0.92. Without silica, both were about twice as far off as predicting no change. Against internal photoemission, the conduction edges of insulators other than silica lay 0.5 eV too low on silicon, on average, and 0.5 eV too high on germanium. Barriers for holes were 0.7 eV too high on average, and Al₂O₃'s and HfO₂'s on silicon 0.9 to 2.3 eV too high. Nine of the alloy channels weren't compared, SiGe among them. The channel's gap, which the barrier for electrons subtracts, is unchecked, as are the density, the permittivity and the bonds.", "properties": {}}, "caveats": ["By our own rule, a cell is partly crystallised if its cations' strongest Bragg peak is over half a perfect crystal's. Glassy ones have 0.15 to 0.4 of it, and some lie between.", "The hybrid's gaps of these glasses can miss those of real films by about 2 eV either way. Silica's is 9.9 eV against a measured 8.9 (Afanas'ev and Stesmans, 2000)."], "quench_ps": 14.1, "partly_crystallised": false, "density_g_cm3": 3.219, "optical_permittivity_zz": 3.21, "gap_ev": {"r2scan": 3.761, "hse06": 4.823, "dielectric_dependent_pbe0": 6.162, "dielectric_dependent_pbe0_with_vibrations": 5.685}, "cations": {"Nb": {"anions_around": 5.091, "median_bond_angstrom": 1.927}, "Si": {"anions_around": 4.0, "median_bond_angstrom": 1.625}}, "largest_force_left_ev_angstrom": 0.046, "structure_from_learned_potential": {"lattice_angstrom": [[12.142, 0.0, 0.0], [0.0, 12.142, 0.0], [0.0, 0.0, 12.142]], "sites_fractional": [["O", 0.4849, 0.4566, 0.0725], ["O", 0.0607, 0.3436, 0.4259], ["O", 0.2161, 0.0183, 0.3549], ["O", 0.1509, 0.0516, 0.8209], ["O", 0.3392, 0.843, 0.376], ["O", 0.832, 0.9237, 0.4563], ["O", 0.4363, 0.8767, 0.1806], ["O", 0.537, 0.2495, 0.4106], ["Nb", 0.8337, 0.7134, 0.9619], ["O", 0.4485, 0.3537, 0.7187], ["Nb", 0.5598, 0.2912, 0.0551], ["O", 0.8928, 0.7047, 0.7957], ["O", 0.7842, 0.4107, 0.3687], ["Si", 0.7039, 0.9489, 0.9702], ["O", 0.3817, 0.5376, 0.8336], ["O", 0.0192, 0.0647, 0.1351], ["Nb", 0.2128, 0.4046, 0.379], ["O", 0.3659, 0.4157, 0.3435], ["O", 0.2242, 0.1137, 0.6297], ["O", 0.9185, 0.2705, 0.6022], ["Nb", 0.9654, 0.2364, 0.4652], ["Nb", 0.469, 0.7692, 0.3178], ["Nb", 0.0306, 0.7281, 0.7494], ["O", 0.055, 0.6373, 0.6229], ["O", 0.16, 0.7367, 0.4185], ["O", 0.4566, 0.2802, 0.1798], ["Nb", 0.4385, 0.5651, 0.9815], ["O", 0.1021, 0.2516, 0.7519], ["O", 0.5845, 0.9303, 0.0232], ["O", 0.7629, 0.716, 0.101], ["Nb", 0.9448, 0.2365, 0.7703], ["O", 0.596, 0.1481, 0.0711], ["O", 0.389, 0.0762, 0.4873], ["O", 0.2538, 0.2553, 0.4299], ["O", 0.6415, 0.0831, 0.5512], ["O", 0.692, 0.5732, 0.4931], ["Nb", 0.3449, 0.7811, 0.0837], ["O", 0.8615, 0.2115, 0.3487], ["O", 0.7937, 0.5665, 0.9297], ["Nb", 0.7462, 0.4356, 0.8634], ["O", 0.0961, 0.4838, 0.9555], ["O", 0.5244, 0.067, 0.2805], ["O", 0.143, 0.4281, 0.2445], ["Si", 0.0248, 0.4968, 0.2311], ["Nb", 0.6986, 0.9179, 0.5358], ["Nb", 0.1178, 0.6133, 0.0036], ["Nb", 0.5063, 0.3549, 0.3043], ["O", 0.8781, 0.3824, 0.8096], ["O", 0.0649, 0.1206, 0.4762], ["O", 0.9268, 0.4157, 0.1929], ["Si", 0.0286, 0.9971, 0.8049], ["O", 0.6589, 0.3285, 0.2004], ["Nb", 0.5094, 0.4949, 0.7509], ["Si", 0.7094, 0.5183, 0.3717], ["O", 0.7289, 0.9547, 0.6814], ["O", 0.2799, 0.6256, 0.0326], ["O", 0.5232, 0.1527, 0.7467], ["O", 0.6905, 0.3461, 0.9741], ["O", 0.4014, 0.6707, 0.2373], ["O", 0.9566, 0.0819, 0.7292], ["O", 0.1302, 0.6848, 0.8518], ["O", 0.7686, 0.2043, 0.7409], ["Si", 0.7418, 0.729, 0.2323], ["Nb", 0.4991, 0.0199, 0.1243], ["O", 0.9429, 0.1982, 0.9167], ["O", 0.2114, 0.8174, 0.1828], ["O", 0.7919, 0.9912, 0.0612], ["O", 0.4775, 0.2806, 0.9205], ["O", 0.9399, 0.7379, 0.4581], ["Nb", 0.9189, 0.0851, 0.0387], ["O", 0.6882, 0.0428, 0.8743], ["O", 0.5073, 0.6886, 0.4486], ["O", 0.0311, 0.8928, 0.3439], ["O", 0.5838, 0.4859, 0.3333], ["O", 0.0571, 0.5956, 0.1505], ["O", 0.9782, 0.717, 0.9983], ["O", 0.8435, 0.2137, 0.1223], ["Si", 0.1983, 0.1565, 0.7547], ["O", 0.7529, 0.8382, 0.9124], ["O", 0.6221, 0.7754, 0.264], ["Nb", 0.8141, 0.3105, 0.2342], ["O", 0.8395, 0.8095, 0.2758], ["Si", 0.9131, 0.8445, 0.3798], ["O", 0.3052, 0.8558, 0.972], ["O", 0.3134, 0.2016, 0.8023], ["O", 0.0441, 0.8818, 0.7349], ["O", 0.5329, 0.602, 0.6416], ["O", 0.9991, 0.5499, 0.3522], ["Nb", 0.6706, 0.097, 0.7313], ["Nb", 0.1916, 0.8659, 0.3233], ["Si", 0.5991, 0.6573, 0.5382], ["Nb", 0.527, 0.0853, 0.4319], ["O", 0.7593, 0.6089, 0.2877], ["Nb", 0.227, 0.1158, 0.4752], ["O", 0.97, 0.9798, 0.9212], ["O", 0.5757, 0.5364, 0.889], ["O", 0.5737, 0.9271, 0.4391], ["O", 0.6597, 0.4317, 0.7365], ["O", 0.4788, 0.7039, 0.0238], ["Nb", 0.0605, 0.6372, 0.4663], ["O", 0.3813, 0.0709, 0.0681], ["Si", 0.4387, 0.2439, 0.7973], ["O", 0.6647, 0.7701, 0.5721], ["O", 0.1889, 0.5207, 0.4688]]}, "structure_after_r2scan": {"lattice_angstrom": [[11.728, 0.25, -0.138], [0.25, 12.605, -0.114], [-0.138, -0.114, 12.098]], "sites_fractional": [["O", 0.4779, 0.4585, 0.0679], ["O", 0.0792, 0.3895, 0.4715], ["O", 0.1842, 0.0248, 0.3541], ["O", 0.1581, 0.0444, 0.8105], ["O", 0.3361, 0.8632, 0.37], ["O", 0.8129, 0.8952, 0.4522], ["O", 0.4394, 0.8792, 0.1736], ["O", 0.5525, 0.2281, 0.4139], ["Nb", 0.8254, 0.7038, 0.9586], ["O", 0.4341, 0.3529, 0.7151], ["Nb", 0.549, 0.2967, 0.0583], ["O", 0.8979, 0.7125, 0.7971], ["O", 0.844, 0.4451, 0.4405], ["Si", 0.7033, 0.9476, 0.9668], ["O", 0.3713, 0.539, 0.8297], ["O", 0.0383, 0.0409, 0.1221], ["Nb", 0.2317, 0.4087, 0.3965], ["O", 0.393, 0.4119, 0.371], ["O", 0.2032, 0.1087, 0.6164], ["O", 0.9133, 0.2959, 0.6153], ["Nb", 0.9447, 0.3201, 0.4751], ["Nb", 0.468, 0.777, 0.3194], ["Nb", 0.0355, 0.7378, 0.7428], ["O", 0.081, 0.6448, 0.6242], ["O", 0.1696, 0.7471, 0.4141], ["O", 0.4579, 0.2958, 0.1905], ["Nb", 0.4343, 0.5676, 0.9794], ["O", 0.0981, 0.2437, 0.7555], ["O", 0.5767, 0.944, 0.0121], ["O", 0.7575, 0.6856, 0.0997], ["Nb", 0.939, 0.2277, 0.7732], ["O", 0.578, 0.155, 0.0716], ["O", 0.3725, 0.0813, 0.4742], ["O", 0.2561, 0.2613, 0.4328], ["O", 0.6246, 0.0617, 0.5592], ["O", 0.6997, 0.6002, 0.506], ["Nb", 0.3449, 0.7859, 0.081], ["O", 0.8552, 0.2503, 0.3479], ["O", 0.7931, 0.565, 0.9091], ["Nb", 0.7349, 0.4325, 0.8692], ["O", 0.0965, 0.5055, 0.9084], ["O", 0.5082, 0.0662, 0.273], ["O", 0.1583, 0.4147, 0.2582], ["Si", 0.0424, 0.4904, 0.2305], ["Nb", 0.6857, 0.9048, 0.5418], ["Nb", 0.1155, 0.6153, 0.9892], ["Nb", 0.5294, 0.3426, 0.3236], ["O", 0.8694, 0.3653, 0.8296], ["O", 0.0443, 0.1861, 0.4551], ["O", 0.936, 0.4132, 0.204], ["Si", 0.0333, 0.9931, 0.7882], ["O", 0.6651, 0.3296, 0.2027], ["Nb", 0.4974, 0.489, 0.7447], ["Si", 0.7357, 0.5207, 0.405], ["O", 0.7414, 0.9498, 0.6792], ["O", 0.2793, 0.6325, 0.0275], ["O", 0.5277, 0.1586, 0.7487], ["O", 0.686, 0.3528, 0.9874], ["O", 0.3938, 0.6857, 0.237], ["O", 0.9574, 0.081, 0.7184], ["O", 0.1319, 0.7147, 0.859], ["O", 0.7676, 0.1958, 0.7316], ["Si", 0.7433, 0.7003, 0.2326], ["Nb", 0.4853, 0.025, 0.1173], ["O", 0.947, 0.1802, 0.9163], ["O", 0.2046, 0.8266, 0.1768], ["O", 0.798, 0.9834, 0.0589], ["O", 0.467, 0.2864, 0.9186], ["O", 0.9475, 0.7284, 0.4663], ["Nb", 0.9304, 0.0646, 0.0279], ["O", 0.6987, 0.0367, 0.8701], ["O", 0.4959, 0.6914, 0.4483], ["O", 0.0164, 0.8852, 0.3452], ["O", 0.6268, 0.4471, 0.3819], ["O", 0.0719, 0.5614, 0.1293], ["O", 0.9714, 0.7109, 0.0079], ["O", 0.859, 0.1972, 0.1163], ["Si", 0.1952, 0.148, 0.7454], ["O", 0.7421, 0.83, 0.9199], ["O", 0.6235, 0.7567, 0.2666], ["Nb", 0.8269, 0.3033, 0.2108], ["O", 0.8453, 0.7752, 0.2734], ["Si", 0.9078, 0.8221, 0.3821], ["O", 0.3112, 0.8569, 0.9659], ["O", 0.3131, 0.1939, 0.7897], ["O", 0.0457, 0.8839, 0.7131], ["O", 0.5216, 0.5937, 0.6382], ["O", 0.0252, 0.5653, 0.3396], ["Nb", 0.6732, 0.0898, 0.7268], ["Nb", 0.1817, 0.8755, 0.3183], ["Si", 0.5851, 0.6636, 0.5469], ["Nb", 0.5129, 0.0742, 0.4267], ["O", 0.7589, 0.5856, 0.2935], ["Nb", 0.1919, 0.1323, 0.464], ["O", 0.9756, 0.9692, 0.9042], ["O", 0.5718, 0.5308, 0.8834], ["O", 0.5615, 0.9202, 0.4309], ["O", 0.6502, 0.4165, 0.737], ["O", 0.4823, 0.6981, 0.0247], ["Nb", 0.0882, 0.6413, 0.4654], ["O", 0.3579, 0.0729, 0.0656], ["Si", 0.4346, 0.2471, 0.7932], ["O", 0.6315, 0.7763, 0.5957], ["O", 0.2237, 0.5378, 0.4704]]}, "run_times": ["r²SCAN and HSE06 on the channel's crystal in our DFT code (8 atoms): 55 s on 16 vCPUs (Intel Xeon).", "melt and quench of the insulator on the channel with PET-MAD, 10 runs (238 atoms): 558 to 3,204 s each on 16 vCPUs (AMD EPYC, Intel Xeon).", "r²SCAN relaxation of the stack in our DFT code, 10 runs (238 atoms): 328 to 592 s each on 16 vCPUs (AMD EPYC, Intel Xeon).", "melt, quench and vibrations of the glass with PET-MAD, on its energy's gradient, 6 runs (104 atoms): 2,928 to 3,468 s each on 4 vCPUs (AMD EPYC, Intel Xeon).", "r²SCAN relaxation of the glass in our DFT code, 6 runs (104 atoms): 152 to 930 s each on 16 vCPUs (AMD EPYC, Intel Xeon).", "levels of the glass in our DFT code, once with HSE06 and twice with dielectric-dependent PBE0, 6 runs (104 atoms): 268 to 694 s each on 16 vCPUs (AMD EPYC, Intel Xeon)."]}